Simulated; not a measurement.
{"formula": "CaSnO3", "space_group": "Cmcm", "property": "large polarons", "method": {"name": "r²SCAN, by Fröhlich's model and Feynman's solution of it, from the band masses, the Born charges and the vibrations at Γ", "program": "dft", "known_error": "In our tests on six simple semiconductors and halides, the electrons' coupling lay within 20% of the value that follows from measurements in five (listed by Devreese, arXiv:cond-mat/0004497) and was half of it in CuCl (whose measured phonon we took from memory), and holes, edges of d or f bands and compounds of Pb, Bi or Po weren't tested."}, "notes": ["Spin–orbit coupling is left out. Where an edge is made of the levels of Sn, other than s levels, it can change that carrier's mass severalfold, and the other values change with the mass.", "Masses are in electron masses, at the polar phonons' energy from each band edge, and α is the Fröhlich coupling. The model leaves out short-range forces, which can trap a carrier whatever its α.", "The remaining notes are on the crystal's structure and ground state.", "The gap in r²SCAN is typically 20 to 30% too narrow, by our tests."], "values": {"electron_frohlich_coupling": 1.46, "electron_polaron_binding_meV": 105, "electron_polaron_mass_m_e": 0.47, "hole_frohlich_coupling": null, "hole_polaron_binding_meV": null, "hole_polaron_mass_m_e": null, "mean_longitudinal_polar_phonon_meV": 71}, "structure": {"cell": {"a": 3.124, "b": 10.351, "c": 7.534}, "sites": [["Ca", "4c", 0, 0.2571, 0.25], ["Sn", "4a", 0, 0, 0], ["O", "4c", 0, 0.9218, 0.25], ["O", "8f", 0, 0.3699, 0.5558]], "relaxed_in": "r²SCAN", "starting_structure": "a calculated one from the Open Quantum Materials Database"}, "ground_state": {"method": "r²SCAN", "program": "dft", "energy_above_hull_meV_per_atom": 33, "magnetic_order": "none"}, "notes_on_the_results": {"notes": ["ε∞ is 3.92 and ε₀ is 12.5, and 1/ε∞ − 1/ε₀, as a mean over directions, is 0.175. The longitudinal polar modes that screen most lie between 47 and 88 meV.", "Electrons, at Γ: the conductivity mass is 0.36, and α uses ⟨√m⟩² = 0.35. Summed over the polar modes, α is 1.46, and with a mean phonon of 71 meV the length √(ħ/2mω) is 12.4 Å. The polaron is bound by 105 meV, and its mass is 0.47.", "Holes, at Γ: the conductivity mass is 4.0, and α uses ⟨√m⟩² = 5.1. Summed over the polar modes, α is 5.37, and with a mean phonon of 72 meV the length √(ħ/2mω) is 3.2 Å. The polaron is bound by 419 meV, and its mass is 27. With the band's anisotropy, the coupling adds to the polaron's mass, to first order, as α = 6.58 would in a round band. By direction and band, the masses run from about 0.49 to 22 or more, so one mass stands for them only roughly. The polaron's mass is unsure, since at so strong a coupling it rises steeply with any error in α, and the carrier may trap itself. The conductivity mass and the polaron's mass are unsure, since they depend on how the band is interpolated and averaged between the calculated directions. None of these numbers for the holes counts as a value, since in some directions their band turns back short of the energy at which its mass is fitted, so that the fitted masses jump from one direction to the next.", "Each band within 0.12 eV of an edge is calculated out to 0.4 Å⁻¹ from it, and interpolated smoothly between the calculated directions. The conductivity mass is from the carriers' mean squared speed in those bands, by Boltzmann's weights. Their kT is set to two fifths of the phonons' energy, so that a parabolic band's current would be carried at that energy.", "For the coupling and the range of masses, a band is taken as a parabola in each direction, which understates α and the polaron's mass where it flattens further out. Where it doesn't reach the phonons' energy, the parabola is fitted where it comes nearest to that, and is rough. In the coupling, a split-off band counts by its Boltzmann factor at 300 K, or is left out if it's over 0.04 eV away and flat in some direction. A polaron's mass is the conductivity mass times the factor that Feynman's whole solution gives for the ellipsoid that best fits its band.", "The remaining notes are on the crystal's structure and ground state.", "The crystal lies 33 meV per atom above another structure of this formula, a measured one (COD 9015404) in space group Pnma."]}, "run_times": {"this_property": ["r²SCAN DFPT Γ-point phonons, permittivity and Born charges with their ground state (10 atoms, 96 k-points, further k-points of its own for the field's response): 16 s on 16 vCPUs (Intel Xeon).", "r²SCAN single point with band energies, 4 runs (10 atoms, 96 k-points): from 7 s (bands at 7 k-points) to 11 s (bands at 30 k-points) on 4 vCPUs (Intel Xeon), summing to 38 s.", "r²SCAN single point with band energies, 27 runs (10 atoms, 96 k-points): from 5 s (bands at 30 k-points) to 24 s (bands at 15 k-points) on 4 vCPUs (Intel Xeon), summing to 5.0 min.", "Together these used 27 vCPU-minutes."]}}